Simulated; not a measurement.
{"step": "cyclo[CCH(O)CH2CH2CCHCHCH]* → CCHCHCHCCH2CH2CHO*", "face": "Rh(111)", "about": "Part of a network of reactions for the thermal atomic layer deposition of Rh on itself. The slab was cut from the crystal at rev-vdW-DF2's lattice (a = 3.811 Å), and is 6.6 Å thick, with its lowest 50% of atoms held. In rev-vdW-DF2's tests of this slab with Cl, CO and an adatom, a finer k-mesh than the energies' moved an energy of adsorption by up to 0.01 eV (0.6%), a wider cell (where the site was the same) by 0.04 eV (2.1%), and more held layers by 0.06 eV (3.0%), where the percentages are of those energies' mean size. The clean slab has no moment in rev-vdW-DF2, but r²SCAN+rVV10 has a magnetic state that is 3 meV an atom lower, which isn't used.", "method": "Plane-wave PAW DFT in our DFT code. rev-vdW-DF2 made the structures and vibrations, from starts that learned potentials proposed, and r²SCAN+rVV10, optB88-vdW and RPBE are single points on those structures. optB88-vdW is close kin to rev-vdW-DF2, so their agreement shows little, and RPBE has no dispersion, so it binds large fragments too weakly. A star marks what is adsorbed. Each fragment is alone in its cell on a clean face, where a film that grows is crowded and rough. Energies are electronic, with no zero-point energy unless they say so. The slab is Rh64, with its lowest 32 atoms held, in a cell of 1.01 nm² by 25 Å, with a dipole correction. Its k-mesh is 2×2 shifted for structures and 3×3 shifted for energies, which are extrapolated from a Gaussian smearing of 0.2 eV. Each energy had a search for lower electronic states. rev-vdW-DF2's also tested for a magnet, and the other methods have spin only where it found one. Wavenumbers are with the slab held still, so by the reduced mass the stretch of a bond to one of its atoms is too low, by up to about half where that atom is much the lighter. Reactants and products are each at their lowest found, and apart, from runs that aren't among those timed here. Atoms count as bonded within 1.22 times the sum of their covalent radii plus 0.1 Å, and hollows of different stacking aren't told apart.", "search": "The learned potential PET-MAD began 18 scans and 40 guesses with the bonds half made, and refined the lowest, which it also tried at 24 other places. Another learned potential climbed from 32 copies of the lowest tops. DFT tried 1 of the lowest paths, and a lower one may exist. Moves between sites and conformers are taken to be faster than the step. One calculator jumped between all these structures, which is the likely cause of any warning on its trajectory's energy.", "known_errors": ["Against 15 barriers of small molecules on Ru, Rh, Ir and NiAl, derived from measurements (three are those of functionals that match molecular beams, one of them RPBE), the mean absolute error was 0.41 eV (46% of the mean size) in rev-vdW-DF2, 0.50 (55%) in r²SCAN+rVV10, 0.35 (39%) in optB88-vdW and 0.16 (18%) in RPBE. On average rev-vdW-DF2 put the 7 from the gas 0.56 eV (77%) too low, the 5 splittings on the surface 0.29 eV (31%) too low and the 3 recombinations 0.28 eV (22%) too high. In rev-vdW-DF2, 29 differences between them of over 0.2 eV (0.87 on average) were 58% off, and 86% had the right sign. So rev-vdW-DF2 missed our pass mark (0.2 eV and 25%, with differences under 50% off and 85% right in sign). RPBE met it. Trends between faces are barely tested. No measured case had a halogen, a precursor or a large ligand, or was on Mo or a silicide.", "A random 162 steps were searched again on PET-MAD alone, about three times as hard and from another seed. In rev-vdW-DF2 its top was over 0.1 eV lower (about 14% of a typical barrier) in 24, and that much higher in 11. Only 10 of the lower ones were converged saddles that lead to the products, and those were at most 0.5 eV lower.", "As a test of the program alone, VASP made r²SCAN+rVV10 single points on the same structures for 1099 steps of smaller fragments without spin. Its barriers differed from our DFT code's by a mean 0.004 eV (0.6% of their mean size), and by at most 0.03."], "outcome": "The top is a saddle that was converged on DFT's forces, with a negative curvature along its mode. DFT relaxations from its two sides gave the structures before and after it. Those could stop at 0.05 eV/Å, so either may be a shelf and no true minimum.", "top_above_the_reactants_eV": {"rev-vdW-DF2": 0.78, "r²SCAN+rVV10": 0.76, "optB88-vdW": 0.78, "RPBE": 0.76, "range": "0.02 eV, 3% of their mean size (0.02 eV without RPBE)"}, "reaction_energy_eV": {"rev-vdW-DF2": -0.06, "r²SCAN+rVV10": -0.18, "optB88-vdW": -0.03, "RPBE": -0.02, "range": "0.16 eV, of values near zero (0.15 eV without RPBE)", "signs": "too near zero to tell"}, "rates": {"about": "By transition-state theory, at kT/h over the highest in free energy of the top and the two sides, with no tunnelling, diffusion or count of equivalent paths. Where two fragments meet, a constant is per site, and is to be multiplied by both coverages. The adsorbate's atoms vibrate harmonically on a rigid slab, with imaginary modes and those under 50 cm⁻¹ raised to that, which understates the entropy of what is loosely bound.", "°C": [200, 300, 400], "forward": {"rev-vdW-DF2_zero_point_change_to_the_top_eV": -0.07, "rev-vdW-DF2_prefactor_over_the_top_at_300_°C_per_s": "1.8e+13", "log10_rate_constant_per_s": {"rev-vdW-DF2": [5.7, 7.1, 8.1], "r²SCAN+rVV10": [5.8, 7.2, 8.2], "optB88-vdW": [5.7, 7.1, 8.1], "RPBE": [5.9, 7.2, 8.2], "range": [0.2, 0.1, 0.1], "range_without_RPBE": [0.1, 0.1, 0.1]}}, "backward": {"rev-vdW-DF2_zero_point_change_to_the_top_eV": -0.02, "rev-vdW-DF2_prefactor_over_the_top_at_300_°C_per_s": "1.2e+13", "log10_rate_constant_per_s": {"rev-vdW-DF2": [4.4, 5.9, 7.0], "r²SCAN+rVV10": [3.2, 5.0, 6.2], "optB88-vdW": [4.7, 6.2, 7.3], "RPBE": [5.1, 6.5, 7.5], "range": [1.9, 1.5, 1.3], "range_without_RPBE": [1.5, 1.2, 1.1]}}}, "in_rev-vdW-DF2": {"apart": {"cyclo[CCH(O)CH2CH2CCHCHCH]*": "O to 1 Rh; C to 2 Rh (×2); C to 1 Rh (×3)", "CCHCHCHCCH2CH2CHO*": "C to 3 Rh; C to 1 Rh (×4); C to 2 Rh; O to 2 Rh"}, "along_the_path": {"before": {"eV_against_the_top_on_the_structures_mesh": -0.78, "parting_C2–C4_Å": 1.51, "bonded": "O to 1 Rh; C to 2 Rh (×2); C to 1 Rh (×3)"}, "top": {"eV_against_the_top_on_the_structures_mesh": 0.0, "parting_C2–C4_Å": 2.09, "bonded": "O to 1 Rh; C to 3 Rh; C to 1 Rh (×3); C to 2 Rh"}, "after": {"eV_against_the_top_on_the_structures_mesh": -0.38, "parting_C2–C4_Å": 2.94, "bonded": "O to 1 Rh; C to 3 Rh; C to 1 Rh (×3); C to 2 Rh"}}, "at_the_top": {"bonds_to_the_slab_Å": {"O1–Rh(s)": [2.05], "C4–Rh(s)": [2.0, 2.02, 2.25], "C5–Rh(s)": [2.12], "C7–Rh(s)": [2.28], "C9–Rh(s)": [2.14], "C11–Rh(s)": [2.03, 2.07]}, "own_bonds_Å": {"O1–C2": 1.29, "C4–C5": 1.45, "C5–C7": 1.46, "C7–C9": 1.43, "C9–C11": 1.47, "C11–C12": 1.51, "C2–C15": 1.52, "C12–C15": 1.54}, "bader_charge_e": -0.73, "bader_charges_e": {"O1": -1.08, "C2": 0.75, "C4": -0.33, "C5": -0.08, "C7": -0.07, "C9": -0.08, "C11": -0.18, "C12": 0.05, "C15": 0.04}, "work_function_eV": {"clean": 5.43, "with_it": 4.23}, "d_band_centre_of_the_bonded_atoms_when_clean_eV": -1.77, "largest_move_of_a_slab_atom_Å": 0.18, "wavenumbers_cm-1": "472i 96 127 157 181 241 259 289 305 325 407 412 444 477 492 535 587 646 766 771 797 799 821 862 891 917 944 950 1026 1060 1094 1132 1139 1174 1246 1266 1280 1286 1324 1351 1362 1391 1405 2823 2883 2907 2917 2981 2991 3007 3055", "structure_Å": "O1 0.00 0.00 2.11; C2 -1.00 -0.50 2.75; H3 -0.86 -1.50 3.21; C4 -2.41 -1.30 1.43; C5 -3.65 -1.69 2.06; H6 -3.69 -2.59 2.70; C7 -4.74 -0.73 2.22; H8 -5.63 -1.09 2.76; C9 -4.58 0.69 2.09; H10 -5.28 1.32 2.65; C11 -3.31 1.30 1.67; C12 -2.33 1.70 2.76; H13 -1.45 2.23 2.34; H14 -2.82 2.41 3.45; C15 -1.86 0.47 3.55; H16 -2.71 -0.07 4.00; H17 -1.21 0.81 4.38; Rh(s) 0.19 0.11 0.07; Rh(s) -3.89 -2.25 0.03; Rh(s) -1.18 -2.22 0.11; Rh(s) -2.52 0.20 0.11; Rh(s) -5.28 0.10 0.17; Rh(s) -3.85 2.48 0.11"}}, "run_times": ["a search for a fragment's poses with the learned potential PET-MAD (81 atoms): 904 s on 16 vCPUs (AMD EPYC).", "a search for a step's saddles with the learned potential PET-MAD (81 atoms): 971 s on 16 vCPUs (AMD EPYC).", "rev-vdW-DF2 search for a saddle and its ends in our DFT code, with the learned potential PET-MAD choosing the steps (81 atoms): 384 s on 16 vCPUs (AMD EPYC).", "rev-vdW-DF2 relaxation of a slab in our DFT code (64 atoms): 27 s on 16 vCPUs (AMD EPYC).", "rev-vdW-DF2 single point on a slab in our DFT code, with a search for lower electronic states, 3 runs (64 to 81 atoms): 18 to 411 s each on 16 vCPUs (AMD EPYC).", "r²SCAN+rVV10 single point on a slab in our DFT code, with a search for lower electronic states, 2 runs (64 to 81 atoms): 101 to 213 s each on 16 vCPUs (AMD EPYC).", "optB88-vdW single point on a slab in our DFT code, with a search for lower electronic states, 2 runs (64 to 81 atoms): 40 to 89 s each on 16 vCPUs (AMD EPYC).", "RPBE single point on a slab in our DFT code, with a search for lower electronic states, 2 runs (64 to 81 atoms): 29 to 66 s each on 16 vCPUs (AMD EPYC).", "searches for saddles and their ends with a learned potential, and not DFT (81 atoms): 5 s on one shared H100.", "rev-vdW-DF2 force constants of an adsorbate by finite differences in our DFT code, 3 runs (81 atoms): 573 to 702 s each on 16 vCPUs (AMD EPYC)."]}